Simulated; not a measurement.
{"material": "amorphous SiO₂/largely crystalline HfO₂ with an oxide layer of 50% Pr and 50% W", "family": "dipole layers between amorphous silica and largely crystalline hafnia", "design": {"dopant": "Pr", "codopant": "W", "share": 50}, "added_cations_1e14_per_cm2": {"Pr": 3.63, "W": 3.63}, "method": "Learned potentials made this structure. NEP89 quenched the two films, and PET-MAD relaxed them, and then, with every mass set to 25 u, melted the middle of the stack at 5000 K, held it at 3200 K for 4.5 ps, cooled it to 1400 K in 9 ps and then to 100 K, and relaxed it. r²SCAN in our DFT code at 500 eV (PAW, Γ point, dipole correction) then relaxed it for up to 12 steps, towards 0.12 eV/Å. Atoms tagged 0 stayed where the potentials put them, and those tagged 2 moved as one body. The undoped stacks' and crystalline oxides' values were calculated beforehand in our DFT code, with the same PAW files. A threshold shift is the vacuum step of a blank, which is the same stack with a layer of HfO₂, less this stack's. The learned potential is poor for open 4f shells, so it melted La in place of Pr, and only the DFT relaxation tells the two apart. There Pr is trivalent, with its 4f electrons held in the core, so their levels are left out of the gap.", "check_against_measurements": "This method missed its check: for six elements, differences between mean shifts were 0.32 V off, where 0.25 was allowed and predicting no change gives 0.44. That supports a large change's direction, and not its size. The other quantities are unchecked. No measured shift was compared for Pr. No measured shift was compared for W.", "limits": "There is no silicon channel, gate metal or fixed charge, and the layer was put at the interface by hand. The potentials have no explicit long-range electrostatics. PET-MAD's energies favour large dipoles more than r²SCAN's do, so it probably exaggerates differences between layers. The slab's free faces can set its gap. The melt's height is fixed by an assumed volume for each oxide, which the added thickness mostly repeats.", "note": "This is one small glass. Its step scatters from glass to glass by 0.6 to 1.2 V, depending on the layer, so only the mean of many is a prediction. A state's shares are as our DFT code divides it among the atoms, and another division would give other shares.", "caution": "Some of these results are doubtful; see the notes after them.", "zero_of_the_shifts": "The blank only adds HfO₂ to HfO₂, which should shift nothing, yet its vacuum step lies 0.26 ± 0.05 V from that of the stack with no layer, for an unknown cause. So the zero of these shifts is unsure by about that much, and those from the blank were mostly more negative than the measured ones.", "threshold_shift_of_all_cells_V": {"mean": -0.408, "standard_error": 0.081, "cells": 127, "mean_from_the_stack_with_no_layer": -0.145}, "r2SCAN": {"vacuum_step_hafnia_less_silica_eV": -2.289, "slab_gap_eV": 2.339, "highest_filled_state_shares": {"O": 0.93, "Si": 0.07, "Hf": 0.0, "W": 0.0, "Pr": 0.0}, "lowest_empty_state_shares": {"O": 0.41, "Si": 0.01, "Hf": 0.03, "W": 0.53, "Pr": 0.03}, "threshold_shift_V": 1.023, "largest_force_left_eV_per_angstrom": 0.073, "dopants": {"Pr": {"effective_coordination_number": 5.45, "oxygen_bond_angstrom": 2.448, "share_of_its_oxygens_on_Si": 0.35, "share_of_its_oxygens_on_Hf": 0.35}, "W": {"effective_coordination_number": 4.42, "oxygen_bond_angstrom": 1.826, "share_of_its_oxygens_on_Si": 0.17, "share_of_its_oxygens_on_Hf": 0.5}}, "Si_O_Si_bridges": 43, "oxygens_on_one_Si": 10, "O_O_bonds": 0}, "structure_from_the_learned_potentials": {"cell_angstrom": [10.5, 10.5, 30.0], "elements": "O O Si O O O O O O Si Si O Si Si Si O O O Si O O O Si O O O Si Si O O Si O O O Si O Si O O Si O O O O O Si O Si O Si Si O O Si Si Si O O O O O Si O O O O Si Si O O O O Hf O O Hf Hf O O Hf O O O Hf O O O O O O O O O Hf O O O Hf Hf O O Hf O Hf O O Hf O Hf O Hf O O O Hf O Hf Hf O O O O O Hf Hf O Hf Hf Hf Hf O O O O O O Hf O O O O Hf O O O O O O O O O W W Pr W Pr O O O W O O Pr O O O O Pr O O", "tags": "01111011100000101111101111100001011011100010001001100011011011101101010121122121111122211211222211222111122221212111122222112112111111221122222211111111111111111111111111", "positions_angstrom": [[4.499, 5.243, 8.089], [1.837, 2.566, 9.875], [6.577, 6.417, 11.531], [7.813, 9.921, 12.115], [1.831, 8.375, 10.834], [5.368, 9.921, 7.918], [8.385, 7.901, 13.954], [9.296, 0.254, 9.559], [7.801, 7.125, 10.804], [0.792, 3.009, 8.739], [7.914, 2.068, 6.465], [8.447, 5.785, 8.598], [2.76, 0.124, 5.724], [0.438, 2.083, 5.954], [8.783, 7.053, 9.52], [2.792, 8.955, 5.311], [1.302, 6.338, 12.267], [10.292, 6.912, 10.092], [0.596, 7.519, 11.366], [7.151, 5.256, 12.526], [10.124, 9.82, 7.019], [0.823, 3.657, 5.57], [3.384, 8.725, 10.757], [6.313, 0.684, 9.916], [8.535, 8.441, 8.728], [6.279, 4.33, 16.002], [1.578, 2.247, 11.566], [3.788, 9.513, 8.112], [1.086, 4.467, 8.02], [6.609, 2.054, 5.46], [2.963, 7.455, 6.142], [4.188, 7.448, 10.11], [4.731, 3.863, 5.834], [5.857, 7.489, 12.526], [4.342, 5.849, 9.671], [4.02, 1.155, 5.306], [2.313, 5.043, 11.97], [10.13, 8.536, 12.134], [3.846, 9.46, 12.146], [8.201, 5.135, 7.141], [9.337, 1.757, 5.712], [6.716, 5.608, 6.572], [0.227, 1.306, 11.406], [8.079, 3.522, 7.169], [2.84, 0.066, 7.344], [6.01, 0.874, 8.334], [5.747, 5.559, 10.441], [5.057, 2.26, 5.992], [9.622, 5.495, 6.371], [9.487, 1.624, 10.428], [6.984, 0.675, 11.421], [3.342, 8.028, 7.619], [1.396, 0.926, 5.264], [5.08, 5.308, 6.56], [4.088, 0.554, 12.55], [5.672, 7.67, 14.139], [7.493, 1.018, 7.655], [3.07, 1.508, 11.724], [3.035, 4.648, 13.376], [1.676, 6.366, 6.159], [3.157, 5.174, 10.575], [8.937, 9.156, 13.071], [9.809, 2.907, 9.492], [4.261, 6.503, 5.761], [3.517, 9.862, 9.652], [6.544, 2.718, 18.051], [0.707, 5.04, 6.508], [9.3, 9.791, 8.287], [0.707, 1.94, 7.536], [1.184, 3.884, 11.82], [5.08, 1.998, 7.605], [9.694, 10.043, 14.228], [9.022, 4.624, 23.197], [0.668, 1.849, 19.83], [1.969, 4.62, 21.145], [3.771, 2.037, 24.302], [7.271, 2.038, 24.304], [6.296, 6.267, 14.777], [5.52, 5.986, 24.677], [2.132, 2.104, 18.036], [9.014, 3.657, 21.091], [5.117, 4.534, 20.96], [6.739, 8.894, 18.492], [0.387, 3.772, 20.295], [0.267, 8.761, 22.921], [9.023, 3.182, 24.726], [3.77, 8.76, 22.918], [6.112, 5.196, 18.511], [8.648, 7.601, 20.798], [3.775, 6.038, 22.718], [6.368, 0.579, 16.594], [0.228, 8.887, 19.58], [7.265, 8.759, 22.919], [9.015, 9.873, 23.204], [7.269, 6.04, 22.718], [9.016, 0.738, 24.676], [0.108, 5.771, 19.503], [2.287, 9.096, 19.155], [5.518, 9.876, 23.207], [7.275, 3.51, 22.91], [2.02, 3.179, 24.72], [10.018, 0.279, 19.278], [8.858, 4.359, 14.434], [4.957, 3.498, 19.169], [2.701, 5.746, 16.043], [0.271, 6.04, 22.717], [5.523, 4.626, 23.195], [5.519, 0.741, 24.683], [0.267, 7.283, 24.307], [5.691, 9.905, 21.146], [3.769, 7.284, 24.307], [5.271, 7.257, 20.366], [9.015, 8.428, 24.731], [1.001, 3.743, 18.263], [0.057, 7.261, 20.801], [3.402, 5.108, 18.843], [6.823, 8.386, 20.387], [0.269, 2.037, 24.301], [2.018, 5.984, 24.673], [3.773, 3.508, 22.908], [2.019, 0.738, 24.674], [0.267, 0.789, 22.717], [8.799, 0.075, 20.949], [7.786, 1.959, 21.016], [7.265, 7.284, 24.308], [4.122, 10.025, 18.796], [1.451, 5.684, 17.825], [2.018, 9.871, 23.202], [5.42, 9.396, 17.084], [3.751, 6.024, 20.592], [2.428, 10.105, 20.924], [8.564, 1.826, 19.135], [5.884, 2.009, 20.458], [1.31, 2.145, 13.43], [3.776, 0.789, 22.72], [2.018, 8.427, 24.73], [4.162, 0.635, 20.599], [1.358, 8.157, 14.994], [7.266, 0.79, 22.72], [0.271, 3.509, 22.906], [5.516, 8.431, 24.736], [2.022, 4.623, 23.195], [9.019, 5.986, 24.675], [5.521, 3.184, 24.722], [3.493, 9.282, 16.243], [1.403, 0.168, 18.028], [1.79, 2.352, 15.992], [6.327, 3.036, 13.856], [0.108, 5.985, 16.421], [7.837, 6.699, 17.027], [3.372, 2.251, 19.724], [7.75, 1.538, 17.379], [2.85, 7.608, 15.769], [9.444, 8.09, 15.928], [7.144, 4.534, 14.198], [4.13, 2.914, 15.103], [2.154, 7.648, 17.656], [8.986, 10.486, 17.534], [8.632, 2.419, 16.203], [6.265, 5.965, 16.952], [3.752, 0.794, 14.128], [8.117, 1.849, 11.297], [0.806, 4.124, 14.534], [3.966, 2.79, 17.356], [5.661, 0.908, 12.328], [6.066, 8.841, 15.154], [2.188, 7.419, 20.408], [1.367, 0.369, 14.724], [4.945, 7.222, 16.978], [4.031, 7.458, 14.354]]}, "structure_after_r2SCAN": {"cell_angstrom": [10.5, 10.5, 30.0], "elements": "O O Si O O O O O O Si Si O Si Si Si O O O Si O O O Si O O O Si Si O O Si O O O Si O Si O O Si O O O O O Si O Si O Si Si O O Si Si Si O O O O O Si O O O O Si Si O O O O Hf O O Hf Hf O O Hf O O O Hf O O O O O O O O O Hf O O O Hf Hf O O Hf O Hf O O Hf O Hf O Hf O O O Hf O Hf Hf O O O O O Hf Hf O Hf Hf Hf Hf O O O O O O Hf O O O O Hf O O O O O O O O O W W Pr W Pr O O O W O O Pr O O O O Pr O O", "tags": "01111011100000101111101111100001011011100010001001100011011011101101010121122121111122211211222211222111122221212111122222112112111111221122222211111111111111111111111111", "positions_angstrom": [[4.499, 5.243, 8.089], [1.876, 2.539, 9.833], [6.601, 6.397, 11.386], [7.871, 9.823, 11.997], [1.821, 8.25, 10.782], [5.368, 9.921, 7.918], [8.294, 7.819, 13.848], [9.352, 0.236, 9.486], [7.751, 7.22, 10.667], [0.792, 3.009, 8.739], [7.914, 2.068, 6.465], [8.447, 5.785, 8.598], [2.76, 0.124, 5.724], [0.438, 2.083, 5.954], [8.837, 7.038, 9.489], [2.792, 8.955, 5.311], [1.319, 6.229, 12.273], [10.288, 6.745, 10.135], [0.608, 7.396, 11.364], [7.272, 5.288, 12.374], [10.288, 9.847, 6.953], [0.823, 3.657, 5.57], [3.366, 8.631, 10.707], [6.311, 0.696, 9.91], [8.77, 8.397, 8.639], [6.121, 4.183, 15.722], [1.667, 2.148, 11.505], [3.788, 9.513, 8.112], [1.086, 4.467, 8.02], [6.609, 2.054, 5.46], [2.963, 7.455, 6.142], [4.194, 7.386, 10.056], [4.731, 3.863, 5.834], [5.764, 7.419, 12.324], [4.345, 5.797, 9.644], [4.02, 1.155, 5.306], [2.312, 4.944, 11.9], [10.148, 8.423, 12.117], [3.816, 9.335, 12.11], [8.201, 5.135, 7.141], [9.337, 1.757, 5.712], [6.716, 5.608, 6.572], [0.296, 1.215, 11.348], [8.079, 3.522, 7.169], [2.84, 0.066, 7.344], [6.01, 0.874, 8.334], [5.765, 5.478, 10.363], [5.057, 2.26, 5.992], [9.622, 5.495, 6.371], [9.534, 1.568, 10.407], [7.024, 0.594, 11.383], [3.342, 8.028, 7.619], [1.396, 0.926, 5.264], [5.08, 5.308, 6.56], [4.127, 0.421, 12.465], [5.442, 7.512, 13.898], [7.493, 1.018, 7.655], [3.195, 1.418, 11.586], [3.077, 4.496, 13.25], [1.676, 6.366, 6.159], [3.15, 5.115, 10.523], [8.92, 9.052, 13.002], [9.831, 2.892, 9.518], [4.261, 6.503, 5.761], [3.489, 9.813, 9.651], [6.285, 2.547, 17.722], [0.707, 5.04, 6.508], [9.489, 9.768, 8.232], [0.707, 1.94, 7.536], [1.16, 3.799, 11.77], [5.08, 1.998, 7.605], [9.661, 9.941, 14.163], [8.657, 4.342, 22.83], [0.339, 1.599, 19.48], [1.624, 4.348, 20.782], [3.405, 1.756, 23.936], [6.905, 1.756, 23.938], [6.128, 6.142, 14.532], [5.154, 5.705, 24.31], [1.819, 1.882, 17.734], [8.646, 3.384, 20.749], [4.784, 4.283, 20.627], [6.357, 8.714, 18.192], [0.026, 3.52, 19.958], [-0.099, 8.479, 22.554], [8.658, 2.9, 24.36], [3.405, 8.478, 22.551], [5.819, 5.009, 18.206], [8.316, 7.384, 20.461], [3.409, 5.756, 22.352], [6.024, 0.4, 16.301], [-0.123, 8.603, 19.151], [6.899, 8.477, 22.552], [8.65, 9.591, 22.837], [6.903, 5.758, 22.352], [8.65, 0.456, 24.31], [-0.278, 5.509, 19.217], [1.945, 8.859, 18.795], [5.153, 9.594, 22.84], [6.91, 3.228, 22.544], [1.654, 2.898, 24.353], [9.688, 0.024, 18.948], [8.725, 4.08, 14.22], [4.652, 3.264, 18.798], [2.338, 5.469, 15.723], [-0.095, 5.759, 22.35], [5.158, 4.344, 22.829], [5.154, 0.46, 24.316], [-0.098, 7.001, 23.94], [5.323, 9.663, 20.795], [3.404, 7.002, 23.94], [4.925, 7.042, 20.047], [8.649, 8.146, 24.364], [0.713, 3.536, 17.969], [-0.291, 7.026, 20.464], [3.118, 4.884, 18.495], [6.483, 8.162, 20.059], [-0.097, 1.755, 23.934], [1.653, 5.702, 24.306], [3.407, 3.226, 22.542], [1.653, 0.456, 24.307], [-0.099, 0.507, 22.351], [8.436, -0.219, 20.592], [7.428, 1.687, 20.664], [6.9, 7.002, 23.941], [3.742, 9.838, 18.448], [1.136, 5.489, 17.603], [1.653, 9.59, 22.835], [5.061, 9.223, 16.76], [3.435, 5.773, 20.244], [2.053, 9.838, 20.57], [8.256, 1.568, 18.81], [5.552, 1.734, 20.079], [1.519, 2.034, 13.28], [3.411, 0.507, 22.353], [1.653, 8.145, 24.363], [3.799, 0.404, 20.248], [1.112, 7.898, 14.715], [6.901, 0.508, 22.354], [-0.095, 3.228, 22.54], [5.15, 8.149, 24.369], [1.657, 4.342, 22.829], [8.654, 5.704, 24.308], [5.156, 2.902, 24.355], [3.164, 9.078, 15.869], [1.065, -0.08, 17.641], [1.456, 2.169, 15.754], [6.075, 3.067, 13.441], [-0.191, 5.857, 16.244], [7.567, 6.612, 16.822], [3.048, 2.046, 19.425], [7.429, 1.307, 17.056], [2.602, 7.325, 15.453], [9.271, 8.002, 15.848], [7.026, 4.42, 13.962], [3.91, 2.818, 14.751], [1.945, 7.406, 17.33], [8.65, 10.214, 17.225], [8.309, 2.141, 15.856], [6.026, 5.823, 16.675], [3.744, 0.634, 14.03], [8.169, 1.763, 11.292], [0.624, 3.953, 14.305], [3.668, 2.563, 17.06], [5.716, 0.712, 12.325], [5.78, 8.701, 14.892], [1.83, 7.139, 20.014], [1.36, 0.143, 14.565], [4.631, 7.018, 16.66], [3.811, 7.199, 14.054]]}, "notes_on_the_results": {"known_limit": "Where our DFT code holds a lanthanide's 4f shell in the core, it uses pslibrary's PAW files with an added f projector. That projector was set by agreement with VASP, so a repeat in VASP isn't wholly independent. "}, "run_times": ["melt and quench of 2 cells with the learned potential PET-MAD, 64 runs (170 atoms): 2,576 to 5,684 s each on 4 vCPUs (AMD EPYC, Intel Xeon).", "r²SCAN relaxation in our DFT code, 128 runs (170 atoms): 158 to 1,750 s each on 16 vCPUs (AMD EPYC, Intel Xeon).", "HSE06 single point in our DFT code, 4 runs (170 atoms): 580 to 999 s each on 16 vCPUs (AMD EPYC, Intel Xeon)."]}